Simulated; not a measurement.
{"property": "capture of carriers at a defect's level", "host": "β-Ga₂O₃", "formula": "Ga2O3", "space_group": "C2/m", "defect": "Be on a site of Ga next to Be on a site of Ga", "symbol": "Be_Ga–Be_Ga", "level": "(-1/-2)", "lies_on": "site 1 of Ga's 2 kinds (4 O at a mean 1.84 Å in the crystal) and site 1 of Ga's 2 kinds (4 O at a mean 1.84 Å in the crystal)", "method": "Every value is calculated by DFT, and not measured, in our plane-wave PAW DFT code. Each is under its method's name: the screened hybrid HSE06; DD-r²SCAN, which is r²SCAN with a share of 1/ε∞ = 0.265 of unscreened exact exchange; the middle-range hybrid HISS; or plain r²SCAN, whose gap is too narrow. The cell has 170 sites, on r²SCAN's lattice, with one mean-value k-point and smooth cutoffs centred on 510 eV (HSE06 and HISS) and 540 eV (DD-r²SCAN and r²SCAN). Each charge's start came from a search of many sites, shapes and spins in r²SCAN and HSE06, on an earlier build. HSE06 relaxed those starts. To find two states that a downhill path joins, one charge's structure is then given the other charge and relaxed. Each method relaxed both states at those spins, and followed each along the line through the minima, with closed shells kept unpolarised. Lower electronic states were searched for at both minima's structures, and not at the other points. The points take a looser SCF tolerance than the default, which moved a test's energy by under 0.2 meV. Where the carrier leaves its orbital on the defect, the difference of the two curves is extended as a straight line. Levels have Kumagai and Oba's correction (Phys. Rev. B 89, 195205), and count from that method's own band edges. The ions beyond the cell are added, as a second vibration that a point charge displaces, to the relaxation energies, Huang–Rhys factors, light, barriers and cross-sections. Cross-sections follow Alkauskas, Yan and Van de Walle (Phys. Rev. B 90, 075202), on each method's anharmonic curves. All take HSE06's electron–phonon coupling with the bands within 26 meV of the edge, uncorrected for the cell's charge, and a point charge's Sommerfeld factor at HSE06's harmonic mean mass. That analysis is by our own code. There is no spin–orbit coupling, dispersion term, vibrational entropy or narrowing of the gap by vibrations.", "lab_check": {"result": "This kind missed most of the marks that were set before it was compared with measurements. Only its levels passed. The figures are HSE06's, mostly for Si, Ge and GaN, and no gate oxide or silicon nitride was checked.", "levels": "Passed in HSE06 and DD-r²SCAN, and missed in the other two. 55 of 57 were found, and missed by 0.13 eV on average (10% of the gap), and by up to 0.67. DD-r²SCAN's missed by 0.13, HISS's by 0.18 and r²SCAN's by 0.28. Differences within a host missed by 0.14 eV, which is 90% of their mean size, though those over 0.2 eV had the right sign in 93% of pairs. The only three in oxides (Ga₂O₃ and ZnO) were all about 0.4 eV too shallow (34 to 71% of their depth). HSE06's gaps of GaN and AlN are 8% too narrow, and the other hybrids' 5 to 16% too wide. Oxides' gaps may be further off.", "relaxation_energies": "Missed. 20 were too large by 0.17 eV on average (53% of the measured mean), as an offset and not a factor, and the other hybrids' were larger still. In GaN about 0.07 eV of that comes from how the measured ones are defined. Changes within a host were good to 28%, and those over 0.1 eV had the right sign in 96% of pairs. Ten phonon energies were 37% too low, largely as they leave out the ions beyond the cell.", "light": "Missed. All 16 energies were too low, by 0.45 eV on average (17%; DD-r²SCAN's missed by 12% and HISS's by 11%) and by up to 1.3 in ZnO, though changes over 0.2 eV within a host all had the right sign. Ten widths in GaN were within 11% on average, but their order was unreliable.", "cross_sections": "Missed badly. 30 of 44 got a value. The 16 that release under three times their relaxation energy were off by a median factor of 10, and by up to 10⁵. The other 14 were off by a median factor of about 6,000, and by up to 10¹⁰ or more, nearly all too low, as were all 7 at attractive centres.", "barriers": "Missed. The cross-sections' own had a value for only 11, which missed by 0.02 eV on average, or as much as their size. Of the 16 classical barriers on the curves, 8 were under 0.1 eV, and the rest were 0.12 to 2.3 eV. So a high barrier or a small cross-section here doesn't show that the real capture is slow."}, "known_error": "A random sample, of 69 levels of 25 defects, was repeated in HSE06 in a cell about twice as large, at one k-point. In gaps over 2 eV the levels moved by 0.3% of the gap on average, the relaxation energies by 1.5% of their mean and the barriers by 5% of theirs. In narrower gaps those were 1.3%, 7% and 27%, the last mostly in a few cases. Cross-sections typically moved under twofold, but at worst by over 10⁵ (in Ge). By the later, fuller set of those repeats, about one in nine distances between the minima, and one in seven Huang–Rhys factors, moved by 10% or more. Searching 26 crossings in all coordinates changed their barriers by about 20% of their mean, and lowered 5 by over 0.1 eV. In a small cell, VASP's HSE06 repeated 172 sums of the two relaxation energies to 0.3% of their mean in the wider gaps, and to 0.5% in the narrower. In one more it ended in another electronic state, and was 55% higher. A barrier that rests on an extended curve is rough. Searching 61 defects again, with three times the random moves, found a lower state at 7 of their 183 stable charges (4%).", "definitions": "Q is the mass-weighted distance along the straight line from the higher charge's minimum (x = 0) to the lower's (x = 1). A charge's relaxation energy is its energy at the other's structure above its own minimum. Its phonon energy is from the cell's curvature along Q about that minimum, and its Huang–Rhys factor counts the phonons in its relaxation. A barrier on the curves is the least classical energy at which the two states meet, with the carrier at its band's edge. Tunnelling or a crossing off the line can make a real activation energy far lower, and a repulsive centre's field adds to it. Marcus's is (released − λ)²/4λ, for the mean relaxation energy λ, where the two are within twofold. A capture is inverted if it releases more than the final charge's relaxation energy. Light's energies are vertical ones, between the level and that band's edge. They're given where they lie in the gap and both charges keep the carrier on the defect, and don't show that it glows. A width is at half height, for a Gaussian. It takes one vibration along the line for all those in the cell, and so is narrower than they would give wherever soft and stiff ones both take part. A cross-section is for direct capture by many phonons alone, into one final structure, and is the coefficient over √(3kT/m), with the density-of-states mass. It leaves out capture through excited or hydrogen-like states, other vibrations, Auger capture and light, so a real one can be far larger. The carrier is taken to be in its band, though many oxides trap holes by themselves. A host's atom between the sites, with an empty site beside it, has sometimes just swung aside by about 1 Å, with its bonds whole. A small v is a vacancy.", "notes_with_values_in_HSE06_unless_they_name_another_method": ["In this host HSE06 traps a hole with no defect, about 0.24 eV from its band's edge. So a defect binds one only by as much as its level is deeper than that.", "Some of these results are doubtful; see the notes after them."], "band_gap_eV": {"HSE06": 4.21, "DD-r²SCAN": 5.54, "HISS": 5.39, "r²SCAN": 3.02}, "level_above_valence_band_eV": {"HSE06": 1.42, "DD-r²SCAN": 2.12, "HISS": 1.93, "r²SCAN": 0.79}, "distance_between_the_minima_u½Å": {"HSE06": 2.36, "DD-r²SCAN": 2.49, "HISS": 2.59, "r²SCAN": 1.08}, "longest_move_of_an_atom_Å": {"HSE06": 0.24, "DD-r²SCAN": 0.2, "HISS": 0.21, "r²SCAN": 0.07}, "part_of_each_relaxation_energy_from_ions_beyond_the_cell_eV": 0.3, "states": [{"charge": -1, "net_spin_μB": 1, "structure_in_HSE06": "One Be lies on a 4-fold site of Ga, with 4 O at 1.62 to 1.75 Å. One Be lies on a 4-fold site of Ga, with 4 O at 1.62 to 1.75 Å. Those two atoms are 3.51 Å apart.", "relaxation_energy_eV": {"HSE06": 0.88, "DD-r²SCAN": 1.17, "HISS": 1.32, "r²SCAN": 0.49}, "phonon_energy_meV": {"HSE06": 36, "DD-r²SCAN": 37, "HISS": 37, "r²SCAN": 39}, "Huang_Rhys_factor": {"HSE06": 20.0, "DD-r²SCAN": 27.0, "HISS": 31.0, "r²SCAN": 8.6}}, {"charge": -2, "net_spin_μB": 0, "structure_in_HSE06": "One Be lies on a 4-fold site of Ga, with 4 O at 1.64 to 1.82 Å. One Be lies on a 4-fold site of Ga, with 4 O at 1.64 to 1.82 Å. Those two atoms are 3.56 Å apart.", "relaxation_energy_eV": {"HSE06": 1.44, "DD-r²SCAN": 1.53, "HISS": 1.6, "r²SCAN": 0.55}, "phonon_energy_meV": {"HSE06": 40, "DD-r²SCAN": 43, "HISS": 43, "r²SCAN": 43}, "Huang_Rhys_factor": {"HSE06": 32.0, "DD-r²SCAN": 32.0, "HISS": 34.0, "r²SCAN": 9.7}}], "electron_capture": {"reaction": "Be_Ga–Be_Ga(-1) + e⁻ → Be_Ga–Be_Ga(-2)", "centre": "repulsive", "energy_released_eV": {"HSE06": 2.79, "DD-r²SCAN": 3.42, "HISS": 3.47, "r²SCAN": 2.23}, "Marcus's_barrier_eV": {"HSE06": 0.57, "DD-r²SCAN": 0.79, "HISS": 0.69, "r²SCAN": 1.4}, "emitted_light_eV": {"HSE06": 1.36, "DD-r²SCAN": 1.89, "HISS": 1.87, "r²SCAN": 1.67}, "its_width_at_0_K_eV": {"HSE06": 0.67, "DD-r²SCAN": 0.64, "HISS": 0.65, "r²SCAN": 0.45}, "absorbed_light_that_frees_the_carrier_eV": {"HSE06": 3.68, "DD-r²SCAN": 4.59, "HISS": 4.79, "r²SCAN": 2.71}, "doubts_on_the_cross_section": "The coupling along the line is very weak, as it is where symmetry forbids it, so other vibrations, or a band just past the edge, may carry the capture.", "direct_multiphonon_cross_section_at_300_K_cm²": {"HSE06": 5e-23, "DD-r²SCAN": "under 1e-24", "HISS": "under 1e-24", "r²SCAN": "under 1e-24"}, "in_HSE06": {"coupling_eV_per_u½Å": 0.0004, "coupling_taken_at": "Be_Ga–Be_Ga(-2)", "Sommerfeld_factor_at_300_K": 0.029, "coefficient_at_300_K_cm³_per_s": 1.1e-15, "cross_section_cm²": {"150 K": 3.7e-24, "450 K": 2.8e-22}, "its_activation_energy_near_300_K_eV": 0.11}}, "hole_capture": {"reaction": "Be_Ga–Be_Ga(-2) + h⁺ → Be_Ga–Be_Ga(-1)", "centre": "attractive", "energy_released_eV": {"HSE06": 1.42, "DD-r²SCAN": 2.12, "HISS": 1.93, "r²SCAN": 0.79}, "barrier_rests_on_an_extended_curve_in": "DD-r²SCAN, HISS and r²SCAN", "barrier_on_the_curves_eV": {"HSE06": "not found, as the level stops moving", "HISS": 0.06, "r²SCAN": 0.06}, "Marcus's_barrier_eV": {"HSE06": 0.01, "DD-r²SCAN": 0.11, "HISS": 0.04, "r²SCAN": 0.04}, "emitted_light_eV": {"HSE06": 0.53, "DD-r²SCAN": 0.95, "HISS": 0.6, "r²SCAN": 0.31}, "its_width_at_0_K_eV": {"HSE06": 0.39}, "absorbed_light_that_frees_the_carrier_eV": {"HSE06": 2.85, "DD-r²SCAN": 3.65, "HISS": 3.53, "r²SCAN": 1.35}, "doubts_on_the_cross_section": "An attractive centre often captures much faster through its hydrogen-like states. A value over 1.1e-14 cm² passes what s-wave scattering allows at 300 K, so it only shows that the capture is very fast.", "direct_multiphonon_cross_section_at_300_K_cm²": {"DD-r²SCAN": 2.9e-14, "HISS": 3.9e-13, "r²SCAN": 1.6e-13}, "its_range_among_the_hybrids_in_decades": 1.1, "in_HSE06": {"coupling_eV_per_u½Å": 0.033, "coupling_taken_at": "Be_Ga–Be_Ga(-1)", "Sommerfeld_factor_at_300_K": 56.0}}, "agreement_between_methods": {"the_level_lies": {"in the gap's lower half": "HSE06, DD-r²SCAN, HISS and r²SCAN"}, "the_lower_barrier_on_the_curves_is": {"the hole's": "DD-r²SCAN, HISS and r²SCAN"}, "the_electron's_capture_is": {"inverted": "HSE06, DD-r²SCAN, HISS and r²SCAN"}, "the_hole's_capture_is": {"inverted": "HSE06, DD-r²SCAN, HISS and r²SCAN"}, "range_of_λ_among_the_hybrids_as_percent_of_its_mean": 23}, "atoms_in_HSE06": {"orbital_that_takes_the_carrier": "By Löwdin's projections at x = 0.5 and one k-point, which can make like atoms differ, it has 40% on O7 (mostly p) and 40% on O8 (mostly p), and 1% on the half of the atoms that is furthest from the defect.", "bonds_and_near_distances_that_change_most_Å_from_-1_to_-2": ["O7–O8 2.37 → 2.84", "O7–Be2 1.752 → 1.640", "O8–Be1 1.752 → 1.641", "Ga1–O7 2.023 → 1.916", "O8–Ga2 2.020 → 1.916", "O5–Be2 1.728 → 1.816", "O6–Be1 1.729 → 1.816"], "columns": "atom | place at x = 0, in Å from the defect's middle | move to x = 1, in Å | moments at x = 0 and 1, in μB | Bader charges likewise", "nearest_atoms": ["Be1 | -0.71 0.00 -1.61 | 0.08 0.06 -0.06 | 0.01 0.00 | 1.76 1.76", "Be2 | 0.71 0.00 1.61 | -0.08 0.06 0.06 | 0.01 0.00 | 1.76 1.76", "O1 | 0.20 -1.32 -1.39 | 0.02 0.01 -0.02 | 0.00 0.00 | -1.44 -1.44", "O2 | -0.21 -1.33 1.38 | -0.02 0.01 0.03 | 0.00 0.00 | -1.44 -1.44", "O3 | 1.06 0.08 3.24 | 0.03 -0.02 0.06 | 0.02 0.00 | -1.45 -1.45", "O4 | -1.07 0.10 -3.24 | -0.03 -0.03 -0.05 | 0.02 0.00 | -1.45 -1.45", "O5 | 1.99 0.06 0.45 | -0.02 0.01 -0.01 | 0.00 0.00 | -1.44 -1.42", "O6 | -1.99 0.06 -0.45 | 0.02 0.01 0.01 | 0.00 0.00 | -1.44 -1.42", "O7 | -0.17 1.45 1.18 | -0.05 -0.01 0.23 | 0.46 0.00 | -1.11 -1.44", "O8 | 0.18 1.45 -1.17 | 0.05 -0.01 -0.23 | 0.45 0.00 | -1.12 -1.44", "Ga1 | -2.18 1.52 0.96 | 0.10 -0.01 0.03 | 0.00 0.00 | 2.04 2.03", "Ga2 | 2.19 1.53 -0.95 | -0.09 -0.01 -0.03 | 0.00 0.00 | 2.04 2.03"]}, "curves_in_HSE06": {"columns": "x | Q in u½Å | the cell's energy in eV above its own minimum, of Be_Ga–Be_Ga(-1) | of Be_Ga–Be_Ga(-2). Brackets mark a point that the curve leaves out, as one charge's electrons are changing their state there or before it, and a dash one that wasn't obtained.", "points": ["-1.43 | -3.38 | 2.654 | (6.966)", "-1.12 | -2.63 | 1.447 | (5.581)", "-0.78 | -1.83 | 0.634 | 3.903", "-0.41 | -0.97 | 0.164 | 2.370", "0.00 | 0.00 | 0.000 | 1.139", "0.25 | 0.59 | 0.052 | 0.627", "0.50 | 1.18 | 0.198 | 0.274", "0.75 | 1.77 | 0.405 | 0.067", "1.00 | 2.36 | 0.587 | 0.000", "1.36 | 3.21 | 0.850 | 0.134", "1.76 | 4.16 | (1.374) | 0.593", "2.18 | 5.14 | – | 1.392", "2.62 | 6.19 | – | 2.591"]}, "host_crystal": {"primitive_cell_Å": ["0.0000 3.0398 0.0000", "-1.3888 0.0000 5.6410", "6.1283 -1.5199 0.0022"], "supercell_matrix": [[-2, -2, -1], [-4, 1, 0], [1, -1, -2]], "nearest_image_Å": 12.6, "means_over_directions_in_r²SCAN": {"optical_permittivity": 3.78, "static_permittivity": 11.0, "mean_longitudinal_optical_phonon_meV": 80}, "masses_of_one_band_and_valley_in_HSE06": {"electron": {"density_of_states": 0.27, "harmonic_mean": 0.27}, "hole": {"density_of_states": 3.7, "harmonic_mean": 3.6}}}, "notes_on_the_results": {"notes_with_values_in_HSE06_unless_they_name_another_method": ["This Be_Ga–Be_Ga(-1) lies 0.18 eV above the lowest that was found at that charge, and so is metastable. The level between the two charges' lowest states is at 1.60 eV from the valence band's edge.", "In the search for starts this pair at -2 lay above its separated parts at every Fermi level, so there it isn't bound, and would last only while they can't move.", "In HSE06 the level stops moving along the line before it reaches the valence band. An excited state, which an extended curve may follow, or other motions could still take it there, so this doesn't show that holes are captured slowly.", "In HSE06 the carrier moves to other atoms on the way to the valence band, and the curves follow it. Its first orbital might still reach the band.", "In DD-r²SCAN and HISS the carrier changes its orbital on the defect between the minima. The curves keep to one orbital, so barriers beyond that change are less sure."]}, "run_times": ["HSE06 relaxation and search for lower electronic states in our DFT code, 4 runs (170 atoms): 21 to 46 s each on one H100.", "HSE06 in our DFT code: both charges' relaxations, the points of both curves, and the searches for lower electronic states (170 atoms): 183 s on one H100.", "HSE06 relaxation of the perfect supercell, and band edges in the primitive cell, in our DFT code (170 atoms): 19 s on one H200.", "HSE06 electron–phonon couplings with the band edges in our DFT code (170 atoms): 171 s on one H100.", "DD-r²SCAN in our DFT code: both charges' relaxations, the points of both curves, and the searches for lower electronic states (170 atoms): 288 s on one H100.", "DD-r²SCAN relaxation of the perfect supercell, and band edges in the primitive cell, in our DFT code (170 atoms): 17 s on one H200.", "HISS in our DFT code: both charges' relaxations, the points of both curves, and the searches for lower electronic states (170 atoms): 257 s on one H100.", "HISS relaxation of the perfect supercell, and band edges in the primitive cell, in our DFT code (170 atoms): 51 s on one H200.", "r²SCAN in our DFT code: both charges' relaxations, the points of both curves, and the searches for lower electronic states (170 atoms): 1,075 s on 32 vCPUs (Intel Xeon 6975P-C).", "r²SCAN relaxation of the perfect supercell, and band edges in the primitive cell, in our DFT code (170 atoms): 20 s on 32 vCPUs (AMD EPYC)."]}